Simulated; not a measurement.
{"formula": "VPd3Pt2", "space_group": "Cmmm", "property": "electric field gradients and quadrupole couplings", "method": {"name": "r²SCAN", "program": "our DFT code", "known_error": "These runs use our DFT code's usual PAW data, as the ground state did."}, "notes": ["The gradients are for atoms at rest. Vzz is the tensor's principal value of largest size. A coupling is the size of eQVzz/h, for the isotope's tabulated quadrupole moment Q (Stone, IAEA, INDC(NDS)-0833, 2021). A site's number counts its element's sites in the structure's order.", "Spin–orbit coupling is left out, which can move the gradients at and beside Pt. In our tests it moved some heavy elements' by next to nothing, and Bi's in Bi₂Se₃ by over half.", "We haven't compared a gradient at Pt with measurement, so the known error doesn't cover it.", "The gradients are those of the magnetic state, whose order, uneven filling of the orbitals or slight distortion can give a site a gradient or an asymmetry that the structure's symmetry forbids. Where it makes a site's atoms differ, the largest is given. An NQR line leaves out the hyperfine field of that order, which would split it.", "The remaining notes are on the crystal's structure and ground state.", "r²SCAN can give a metal moments that are too large, or that the real one lacks, and can choose the wrong order."], "caution": "Some of these results are doubtful; see the notes after them.", "structure": {"cell": {"a": 3.848, "b": 11.725, "c": 3.926}, "sites": [["V", "2a", 0, 0, 0], ["Pd", "2c", 0.5, 0, 0.5], ["Pd", "4j", 0, 0.1653, 0.5], ["Pt", "4i", 0, 0.3415, 0]], "relaxed_in": "r²SCAN", "starting_structure": "a calculated one from the Alexandria database"}, "values": {"sites": {"V": {"Vzz_1e21_V_per_m2": 3.45, "asymmetry": 0.18, "isotope": "51V", "quadrupole_coupling_size_MHz": 4.34, "highest_NQR_line_MHz": 0.927}, "Pd1": {"Vzz_1e21_V_per_m2": -7.03, "asymmetry": 0.28, "isotope": "105Pd", "quadrupole_coupling_size_MHz": 112, "highest_NQR_line_MHz": 33.1}, "Pd2": {"Vzz_1e21_V_per_m2": -3.03, "asymmetry": 0.1, "isotope": "105Pd", "quadrupole_coupling_size_MHz": 48.4, "highest_NQR_line_MHz": 14.5}, "Pt": {"Vzz_1e21_V_per_m2": -7.05, "asymmetry": 0.32, "Vzz_axis": "along c"}}}, "ground_state": {"method": "r²SCAN", "program": "our DFT code", "energy_above_hull_meV_per_atom": 27, "magnetic_order": "ferromagnetic"}, "notes_on_the_results": {"notes": ["By Löwdin's projections in our DFT code, Pt's d orbitals hold 9.01 electrons, and dxy + dx²−y² − (dxz + dyz)/2 − dz² is 0.00, with z along the axis of Vzz. These counts move charge from anions to cations, so they compare only between sites with like neighbours, and to about 0.03 electron. A positive imbalance makes Vzz more positive, but uneven p orbitals, which aren't counted, often outweigh it.", "The gradient at Pd1, Pd2 and Pt is what is left of large parts that cancel. In our repeats of gradients over 0.3 × 10²¹ V/m² that passed our other checks, our DFT code's and VASP's sizes differed by over a quarter at 3 of 36 sites of Pd.", "At V, Pd1 and Pd2, a coarser mesh of k-points may change the gradient by up to a quarter, or by 0.04 × 10²¹ V/m² where it is small."]}, "run_times": {"this_property": ["Our DFT code, r²SCAN single point with electric field gradients (6 atoms, 4,500 k-points, spin-polarised): 80 s on 16 vCPUs (Intel Xeon).", "Our DFT code, r²SCAN single point with electric field gradients on a coarser k-mesh as a check (6 atoms, 2,112 k-points, spin-polarised): 2.2 min on 4 vCPUs (Intel Xeon).", "Our DFT code, r²SCAN single point (6 atoms, 972 k-points, spin-polarised): 2.9 min on 4 vCPUs (AMD EPYC).", "Together these used 42 vCPU-minutes."]}}